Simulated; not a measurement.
{"formula": "SrMg3TiN4", "space_group": "I4_1/a", "property": "point defect", "of": {"defect": "Sr vacancy"}, "method": {"name": "HSE06 supercell at one k-point, with the atoms held where r²SCAN left them after a search in PBEsol, and corrected for its size", "program": "VASP 6.6.1, with our DFT code for the band gap and the permittivities, and pydefect 0.10.1 for the correction"}, "notes": ["Charges from +4 to −2 were calculated, in a supercell of 72 atoms whose images lie 10.8 Å apart. There, at one mean-value k-point, away from Γ, VASP relaxed 51 defect structures with PBEsol, and then, with r²SCAN, the best at each charge that the defect held. A relaxation stops, often at its first step in the second functional, once it is predicted to gain under 4 meV more in the first or 8 meV in the second, and that gain is counted. One that runs out of steps may have up to 50 meV left. The size correction (after Kumagai and Oba) uses a static permittivity of 15 to 22 by axis.", "VASP then ran HSE06 on six of the defect's structures and on the perfect cell, with the atoms held. Those are the states that were stable in r²SCAN or might become so, and the hybrid hasn't tested any other charge. The valence-band top is the perfect cell's highest level, moved by r²SCAN's step from its k-point to the true top, and the gap of 3.6 eV is HSE06's by our DFT code.", "At a charge of 0 or above, the vacancy's holes can bond the anions around it in many ways. So further starting structures brought those anions together, or moved one towards the empty site. The most promising new structures, if any, were also relaxed in r²SCAN, and count where it finds them clearly lower. A still lower one isn't ruled out.", "Only the nearest neighbours are listed, so longer bonds may be left out.", "The remaining notes are on the crystal's structure and ground state.", "The gap in r²SCAN is typically 20 to 30% too narrow, by our tests."], "caution": "Some of these results are doubtful; see the notes after them.", "structure": {"origin_choice": 2, "cell": {"a": 11.845, "c": 13.731}, "sites": [["Sr", "16f", 0.2446, 0.0042, 0.3155], ["Mg", "16f", 0.0158, 0.4021, 0.8177], ["Mg", "16f", 0.023, 0.4083, 0.5596], ["Mg", "16f", 0.0237, 0.4078, 0.0626], ["Ti", "16f", 0.0273, 0.4205, 0.31], ["N", "16f", 0.0631, 0.0862, 0.4276], ["N", "16f", 0.0657, 0.0787, 0.1943], ["N", "16f", 0.0758, 0.0759, 0.6864], ["N", "16f", 0.0848, 0.0837, 0.9422]], "relaxed_in": "r²SCAN", "starting_structure": "a guess, made by putting other elements into another crystal's structure, and relaxing or resizing it with learned potentials"}, "values": {"host_band_gap_eV": 3.59, "stable_charges": null, "transition_levels": [{"charges": "+3/+2", "above_valence_band_eV": null, "below_conduction_band_eV": null}, {"charges": "+2/-2", "above_valence_band_eV": null, "below_conduction_band_eV": null}]}, "ground_state": {"method": "r²SCAN", "program": "our DFT code", "energy_above_hull_meV_per_atom": 0, "magnetic_order": "none"}, "notes_on_the_results": {"notes": ["As the Fermi level rises through the gap, the defect's charge seems to go from +3 to +2, then −2. (+3/+2) isn't settled, and came out 0.35 eV above the valence-band top and 3.24 eV below the conduction-band bottom. (+2/−2) isn't settled: at a charge of 0, a further hole may well be held like the one before it, but this method can't show by how much. The charge of +2 may not be stable at all, since the state at a charge of −1 may lie lower.", "Counting from the valence-band top, the study from r²SCAN's energies, in the same gap, has (+3/−2) unsettled at 0.41 eV. Not all of that study's levels are settled.", "At a charge of −2, its 8 nearest N (at first 2.76 to 3.10 Å away) move about 0.1 Å outwards, its 3 nearest Mg (at first 3.34 Å away) move about 0.05 Å inwards, and its 3 nearest Ti (at first 3.34 Å away) move by under 0.05 Å on average. At a charge of +2, one N atom nearby moves 1.7 Å, and then has 1 N at 1.26 Å, while one other N atom moves 1.0 Å towards the site. At a charge of +3, with one unpaired electron and 71% of the atoms' spin on two N, one N atom nearby moves 1.8 Å, and then has 1 N at 1.20 Å, while one other N atom moves 1.0 Å towards the site.", "At a charge of +1, HSE06 leaves a force of 0.8 eV/Å, net of any in the perfect cell, on an atom of a localised state that misses being stable by 0.36 eV, so that state might gain up to some tenths of an eV by relaxing.", "These further numbers aren't settled. By HSE06's own states, at +4, +3, +2, +1, 0 and −2, (+2/−2) lies 0.47 eV above the valence-band top.", "HSE06 often makes so wide a gap too narrow, by a few tenths of an eV or, in the widest, by over 2 eV, so levels may lie further from one edge or both than is given, and one just inside the true gap may be missed."], "on_the_method": {"known_error": "This sort of defect wasn't checked systematically, but donors' levels deeper than 0.1 eV were 0.3 eV from measured ones on average, and anion vacancies' 0.5 eV."}}, "run_times": {"this_property": ["Our DFT code, r²SCAN single point (72 atoms, 16 k-points): 14 s on 16 vCPUs (Intel Xeon).", "Our DFT code, HSE06 single point with band energies (72 atoms, 2×2×2 k-mesh, bands at 2 k-points): 4.5 min on 32 vCPUs (Intel Xeon).", "Our DFT code, r²SCAN single point with band energies (72 atoms, 3×3×3 k-mesh, bands at 4 k-points): 13 s on 16 vCPUs (AMD EPYC).", "Our DFT code, r²SCAN DFPT Γ-point phonons, permittivity and Born charges with their ground state (72 atoms, 16 k-points, further k-points of its own for the field's response): 10 min on 16 vCPUs (Intel Xeon).", "pydefect, finite-size charge corrections, 48 runs: 2 to 4 s each on 4 vCPUs, summing to 1.7 min.", "Its runs, timed or not, include those on the perfect crystal, and the semilocal search for the defect's structures."]}}